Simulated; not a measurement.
{"formula": "Cs3Pr2TmS6", "space_group": "C2/m", "property": "effective masses", "method": {"name": "r²SCAN+rVV10 without spin–orbit coupling or phonons, as the bare bands' conductivity masses, averaged over each edge's carriers at 300 K", "program": "Our DFT code and BoltzTraP2 26.3.1", "known_error": "We have no test with 4f electrons in the core, and in our tests against HSE06 with spin–orbit coupling, r²SCAN's mean masses were 8% off for the electrons of 12 semiconductors and 13% off for the holes of nine, which were mostly too light."}, "notes": ["A carrier's mass is the harmonic mean over directions.", "The distance to the next band is the least at one k-point, among the states within 0.1 eV of the edge.", "Real 4f levels, which are left out, can lie within the gap, and then take the place of a band edge.", "Coordinates of k are in the reciprocal axes of the conventional cell.", "The remaining notes are on the crystal's structure and ground state.", "Pr and Tm are calculated as trivalent, with their 4f electrons held in the core, so those moments and levels are left out. Their PAW files are pslibrary's, regenerated with an added f projector that was set by agreement with VASP.", "Tm's empty 4f level may really lie below the conduction band, and narrow the gap.", "The gap in r²SCAN+rVV10 is usually too narrow, unless a real 4f level lies inside it."], "values": {"electron_mass_mₑ": 0.51, "electron_masses_by_direction_mₑ": {"along b": 0.47, "at 5° from a": 0.48, "at 5° from the normal to the ab plane": 0.6}, "electron_density_of_states_mass_mₑ": 1.2, "effective_density_of_conduction_states_at_300_K_per_cm3": 3.2e+19, "conduction_bottom_at": "zone-boundary point k = (0, 1, 0)", "distance_to_the_next_conduction_band_eV": 0.5, "hole_mass_mₑ": 1.1, "hole_masses_by_direction_mₑ": {"along a": 0.79, "along b": 0.79, "normal to the ab plane": 4.3}, "hole_density_of_states_mass_mₑ": 2.0, "effective_density_of_valence_states_at_300_K_per_cm3": 6.8e+19, "valence_top_at": "Γ", "distance_to_the_next_valence_band_eV": 0.0}, "structure": {"cell": {"a": 7.209, "b": 12.485, "c": 8.396, "beta": 106.63}, "sites": [["Cs", "2a", 0, 0, 0], ["Cs", "4g", 0, 0.3308, 0], ["Pr", "4h", 0, 0.1665, 0.5], ["Tm", "2d", 0, 0.5, 0.5], ["S", "4i", 0.2437, 0, 0.6873], ["S", "8j", 0.2216, 0.3406, 0.6862]], "relaxed_in": "r²SCAN+rVV10", "starting_structure": "a calculated one from the Alexandria database"}, "ground_state": {"method": "r²SCAN+rVV10", "program": "our DFT code", "energy_above_hull_meV_per_atom": 10, "magnetic_order_without_4f_moments": "none"}, "notes_on_the_results": {"notes": ["Two bands meet at the valence top, to within 5 meV."]}, "run_times": {"this_property": ["Our DFT code, r²SCAN+rVV10 single point with band energies, 6 runs (12 atoms, 24 k-points): from 15 s (bands at 72 k-points) to 50 s (bands at 299 k-points) on 16 vCPUs (Intel Xeon), summing to 3.1 min.", "BoltzTraP2, band interpolation and Boltzmann transport (12 atoms, 8 bands, 647 irreducible k-points): 25 s on 4 vCPUs (AMD EPYC).", "Together these used 52 vCPU-minutes."]}}